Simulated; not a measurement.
{"material": "AuSb₂ on Si(110)", "family": "metallic compounds on silicon and germanium", "design": {"semiconductor": "Si", "face": "(110)", "contact": "AuSb2"}, "name": "AuSb₂ on Si(110)", "semiconductor": "Si", "semiconductor_face": "(110)", "contact": "AuSb2", "contact_structure": "relaxed from COD 9016730", "contact_space_group": "Pa-3", "spin": "none, so any magnetic order is left out", "terminating_element": null, "segregated_element": null, "method": "Periodic cells of alternating semiconductor and contact, each with two interfaces and its own orientation of the contact, which takes the strain. The learned potential PET-MAD chose each cell's endings and arrangement. Our DFT code then relaxed all but the semiconductor's middle in r²SCAN (PAW, 480 eV). A barrier joins r²SCAN's Fermi level to the bulk's HSE06 band edges through the electrostatic potential in that middle, with spin–orbit coupling in the valence edge. It and the interface energy are means of the cell's two interfaces. The interface energy is against the bulk semiconductor and the strained contact, whose strain energy is the learned potential's, at the chemical potentials given, which are in the middle of any range that is left free, and against the pure element for any added atoms. That with no reservoir has each cell at the potentials that favour it least, of those that the two crystals allow. A relaxation has settled once its forces are under 0.12 eV/Å and the next step promises under 0.03 eV, or once they are under 0.35 eV/Å and two steps have gained under 0.03 eV.", "check_against_measurements": {"summary": "This method failed its comparison with measurements on such contacts. Against published barriers of 12 compound contacts on Si and Ge, half of them sputtered nitrides and most with one reading, it was 0.30 eV off (root mean square). The difference between two contacts was 0.36 eV off, which is worse than the 0.26 eV of predicting none, and had the right sign in only 7 of 18 pairs that differ by 0.2 eV or more. Three of the nitrides, including the worst miss, had an amorphous layer at the interface, which the calculation lacks, but it fails without them too. SiGe and interface energies are unchecked. So these values are this method's, and aren't known to be a real contact's.", "properties": {}}, "notes": ["with one cell, the barrier is that of the arrangement found, and another search could give a different one", "every interface is clean and at 0 K; the search lets the outer 3 to 4 Å of each crystal mix, which for a reactive metal can take up most or all of the contact, as that may be only 11 Å thick", "the search is short and can miss the lowest arrangement, and the barriers have no image lowering or band bending", "the k-mesh is shifted to leave out the zone's centre, so states at a band's very edge aren't sampled; a negative barrier means that the Fermi level lies in the band, and its size is rough", "VASP supplied the band edges' small steps from the k-mesh to the true extrema, and the spin–orbit shift"], "electron_barrier_eV": 0.7, "hole_barrier_eV": 0.42, "hse06_band_gap_eV": 1.12, "interface_energy_J_per_m2": 0.83, "interface_energy_with_no_reservoir_J_per_m2": 0.85, "values_are": "means over the cells", "cells_without_a_result": 0, "barrier_standard_error_eV": 0.14, "barrier_standard_error_is": "from the 0.14 eV by which such a contact's cells usually scatter", "chemical_potentials_against_the_elements_eV": {"Si": 0.0, "Au": -0.09, "Sb": -0.04}, "cells": [{"contact_face": "(110)", "contact_strains_percent": [-1.1, -1.1], "area_angstrom2": 62.8, "formula": "Au10Sb23Si78", "electron_barrier_eV": 0.7, "hole_barrier_eV": 0.42, "interface_energy_J_per_m2": 0.83, "rough_electron_barriers_at_the_semiconductors_upper_and_lower_faces_from_the_field_in_its_middle_eV": [0.77, 0.64], "k_mesh": [4, 4, 1], "largest_force_eV_per_angstrom": 0.086, "relaxation_settled": true, "thickest_mixed_layer_angstrom": 0.0, "contact_atoms": 33, "contact_atoms_over_3.6_angstrom_from_the_semiconductors": 20, "structure_from_the_learned_potential": {"lattice_angstrom": [[3.846, 5.44, 0.0], [-7.693, 5.44, 0.0], [-1.479, 3.146, 39.54]], "species": ["Sb", "Sb", "Sb", "Sb", "Sb", "Sb", "Au", "Au", "Si", "Si", "Si", "Si", "Si", "Si", "Si", "Si", "Si", "Si", "Si", "Si", "Si", "Si", "Si", "Si", "Si", "Si", "Si", "Si", "Si", "Si", "Si", "Si", "Si", "Si", "Si", "Si", "Si", "Si", "Si", "Si", "Si", "Si", "Si", "Si", "Si", "Si", "Si", "Si", "Si", "Si", "Si", "Si", "Si", "Si", "Si", "Si", "Si", "Si", "Si", "Si", "Si", "Si", "Si", "Si", "Si", "Si", "Si", "Si", "Si", "Si", "Si", "Si", "Si", "Si", "Si", "Si", "Si", "Si", "Si", "Si", "Si", "Si", "Si", "Si", "Si", "Si", "Au", "Au", "Sb", "Sb", "Sb", "Sb", "Sb", "Sb", "Sb", "Sb", "Au", "Sb", "Au", "Sb", "Sb", "Au", "Au", "Sb", "Sb", "Sb", "Sb", "Sb", "Au", "Sb", "Au"], "cartesian_positions_angstrom": [[-4.837, 8.607, -15.806], [-3.83, 4.38, -16.094], [-1.409, 7.529, -13.995], [-0.539, 4.631, -14.087], [-5.489, 6.78, -13.644], [3.503, 5.391, -13.833], [1.172, 6.66, -13.371], [-3.162, 5.444, -13.458], [-1.999, 2.613, -11.514], [1.945, 2.753, -11.491], [-1.824, 8.308, -11.542], [-0.074, 3.947, -11.58], [-3.83, 9.546, -11.55], [-3.731, 4.174, -11.476], [-0.023, 5.403, -9.686], [-1.883, 6.852, -9.665], [1.9, 6.75, -9.59], [-5.755, 6.801, -9.595], [-3.841, 10.892, -9.616], [-3.801, 5.506, -9.579], [-1.935, 2.7, -7.683], [1.922, 2.739, -7.688], [-1.889, 8.181, -7.71], [-0.021, 4.071, -7.724], [-3.829, 9.516, -7.701], [-3.82, 4.109, -7.68], [-1.912, 6.811, -5.781], [-5.768, 6.806, -5.771], [-1.924, 1.348, -5.761], [-3.838, 5.455, -5.757], [0.006, -0.001, -5.772], [-0.005, 5.431, -5.785], [-3.846, 4.08, -3.846], [-3.846, 9.519, -3.846], [0.0, 4.08, -3.846], [-1.923, 8.159, -3.846], [1.923, 2.72, -3.846], [-1.923, 2.72, -3.846], [-1.923, 6.8, -1.923], [-5.77, 6.8, -1.923], [-1.923, 1.36, -1.923], [-3.846, 5.44, -1.923], [0.0, 0.0, -1.923], [0.0, 5.44, -1.923], [-3.846, 4.08, 0.0], [-3.846, 9.519, 0.0], [0.0, 4.08, 0.0], [-1.923, 8.159, 0.0], [1.923, 2.72, 0.0], [-1.923, 2.72, 0.0], [-1.923, 6.8, 1.923], [-5.77, 6.8, 1.923], [-1.923, 1.36, 1.923], [-3.846, 5.44, 1.923], [0.0, 0.0, 1.923], [0.0, 5.44, 1.923], [-3.846, 4.08, 3.846], [-3.846, 9.519, 3.846], [0.0, 4.08, 3.846], [-1.923, 8.159, 3.846], [1.923, 2.72, 3.846], [-1.923, 2.72, 3.846], [-1.919, 6.802, 5.804], [-5.776, 6.807, 5.771], [-1.932, 1.344, 5.747], [-3.854, 5.447, 5.781], [0.002, -0.001, 5.752], [-0.008, 5.425, 5.783], [-3.834, 9.491, 7.645], [-1.956, 2.721, 7.644], [1.923, 2.715, 7.709], [-3.848, 4.098, 7.716], [-0.032, 4.073, 7.725], [-1.914, 8.147, 7.767], [-7.705, 5.467, 9.489], [1.887, 6.751, 9.501], [-5.731, 6.747, 9.61], [-0.064, 5.448, 9.666], [-3.795, 5.376, 9.715], [-1.967, 6.873, 9.798], [-5.715, 8.176, 11.476], [-0.047, 3.904, 11.459], [-3.978, 9.768, 11.504], [-1.873, 2.431, 11.523], [-3.716, 4.002, 11.681], [-2.0, 8.424, 11.712], [-1.014, 0.629, 13.049], [-3.286, 5.542, 13.477], [-5.646, 6.919, 13.757], [-0.534, 4.99, 13.801], [-2.161, 7.859, 14.298], [-4.531, 9.448, 14.838], [-1.418, 2.502, 15.01], [-3.66, 4.032, 16.129], [0.37, 5.21, 16.811], [-5.063, 7.161, 17.442], [2.988, 4.541, 17.589], [-0.226, 1.82, 17.59], [-0.863, 7.456, 17.657], [-2.294, 5.2, 18.476], [-6.18, 3.97, 18.791], [-4.705, 5.962, 19.944], [-0.895, 3.284, 20.026], [1.455, 4.679, 19.913], [-3.269, 1.948, 20.076], [-3.206, 7.932, 21.183], [0.596, 1.258, 21.313], [-1.435, 4.498, 22.5], [-0.889, 7.221, 22.447], [-4.29, 4.655, 22.419], [3.031, 4.566, 22.302]]}, "structure_relaxed_in_r2scan": {"lattice_angstrom": [[3.846, 5.44, 0.0], [-7.693, 5.44, 0.0], [-1.447, 3.086, 39.569]], "species": ["Sb", "Sb", "Sb", "Sb", "Sb", "Sb", "Au", "Au", "Si", "Si", "Si", "Si", "Si", "Si", "Si", "Si", "Si", "Si", "Si", "Si", "Si", "Si", "Si", "Si", "Si", "Si", "Si", "Si", "Si", "Si", "Si", "Si", "Si", "Si", "Si", "Si", "Si", "Si", "Si", "Si", "Si", "Si", "Si", "Si", "Si", "Si", "Si", "Si", "Si", "Si", "Si", "Si", "Si", "Si", "Si", "Si", "Si", "Si", "Si", "Si", "Si", "Si", "Si", "Si", "Si", "Si", "Si", "Si", "Si", "Si", "Si", "Si", "Si", "Si", "Si", "Si", "Si", "Si", "Si", "Si", "Si", "Si", "Si", "Si", "Si", "Si", "Au", "Au", "Sb", "Sb", "Sb", "Sb", "Sb", "Sb", "Sb", "Sb", "Au", "Sb", "Au", "Sb", "Sb", "Au", "Au", "Sb", "Sb", "Sb", "Sb", "Sb", "Au", "Sb", "Au"], "cartesian_positions_angstrom": [[-4.982, 8.518, -15.799], [-3.884, 4.39, -16.105], [-1.343, 7.538, -13.962], [-0.573, 4.628, -14.069], [-5.487, 6.706, -13.578], [3.483, 5.366, -13.835], [1.184, 6.669, -13.352], [-3.131, 5.445, -13.435], [-1.986, 2.613, -11.506], [1.937, 2.747, -11.471], [-1.83, 8.303, -11.53], [-0.068, 3.951, -11.571], [-3.83, 9.534, -11.55], [-3.734, 4.166, -11.468], [-0.021, 5.402, -9.676], [-1.88, 6.85, -9.652], [1.902, 6.748, -9.582], [-5.757, 6.794, -9.584], [-3.845, 10.887, -9.618], [-3.799, 5.507, -9.577], [-1.933, 2.696, -7.683], [1.919, 2.736, -7.687], [-1.888, 8.178, -7.709], [-0.021, 4.07, -7.724], [-3.829, 9.511, -7.704], [-3.82, 4.107, -7.682], [-1.911, 6.812, -5.779], [-5.767, 6.805, -5.77], [-1.924, 1.351, -5.761], [-3.836, 5.453, -5.76], [0.005, -0.004, -5.777], [-0.004, 5.43, -5.784], [-3.846, 4.08, -3.846], [-3.846, 9.519, -3.846], [0.0, 4.08, -3.846], [-1.923, 8.159, -3.846], [1.923, 2.72, -3.846], [-1.923, 2.72, -3.846], [-1.923, 6.8, -1.923], [-5.77, 6.8, -1.923], [-1.923, 1.36, -1.923], [-3.846, 5.44, -1.923], [0.0, 0.0, -1.923], [0.0, 5.44, -1.923], [-3.846, 4.08, 0.0], [-3.846, 9.519, 0.0], [0.0, 4.08, 0.0], [-1.923, 8.159, 0.0], [1.923, 2.72, 0.0], [-1.923, 2.72, 0.0], [-1.923, 6.8, 1.923], [-5.77, 6.8, 1.923], [-1.923, 1.36, 1.923], [-3.846, 5.44, 1.923], [0.0, 0.0, 1.923], [0.0, 5.44, 1.923], [-3.846, 4.08, 3.846], [-3.846, 9.519, 3.846], [0.0, 4.08, 3.846], [-1.923, 8.159, 3.846], [1.923, 2.72, 3.846], [-1.923, 2.72, 3.846], [-1.915, 6.803, 5.803], [-5.774, 6.812, 5.773], [-1.928, 1.346, 5.748], [-3.852, 5.449, 5.781], [0.004, -0.002, 5.753], [-0.004, 5.422, 5.783], [-3.826, 9.494, 7.648], [-1.953, 2.723, 7.641], [1.932, 2.716, 7.713], [-3.843, 4.101, 7.716], [-0.025, 4.069, 7.723], [-1.908, 8.15, 7.764], [-7.694, 5.479, 9.484], [1.891, 6.751, 9.49], [-5.715, 6.751, 9.612], [-0.055, 5.445, 9.655], [-3.78, 5.382, 9.709], [-1.955, 6.877, 9.786], [-5.708, 8.179, 11.477], [-0.037, 3.908, 11.45], [-3.978, 9.76, 11.482], [-1.855, 2.437, 11.506], [-3.698, 3.995, 11.668], [-1.986, 8.444, 11.676], [-1.009, 0.635, 13.041], [-3.227, 5.616, 13.399], [-5.591, 6.935, 13.768], [-0.534, 4.986, 13.777], [-2.089, 7.906, 14.276], [-4.429, 9.458, 14.8], [-1.463, 2.533, 14.972], [-3.755, 3.958, 16.104], [0.351, 5.208, 16.929], [-5.104, 7.136, 17.414], [3.023, 4.524, 17.522], [-0.24, 1.809, 17.567], [-0.879, 7.464, 17.738], [-2.324, 5.169, 18.46], [-6.198, 3.961, 18.816], [-4.733, 5.957, 19.931], [-0.912, 3.272, 20.016], [1.436, 4.674, 19.873], [-3.262, 1.93, 20.106], [-3.269, 7.953, 21.22], [0.562, 1.258, 21.339], [-1.422, 4.498, 22.486], [-0.925, 7.253, 22.45], [-4.246, 4.64, 22.366], [2.936, 4.559, 22.294]]}}], "run_times": ["structure search with the learned potential PET-MAD (111 atoms): 668 s on 16 vCPUs (AMD EPYC).", "r²SCAN relaxation in our DFT code (111 atoms): 61 s on 16 vCPUs (AMD EPYC).", "r²SCAN single point in our DFT code (111 atoms): 255 s on 16 vCPUs (AMD EPYC)."]}